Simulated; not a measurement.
{"series": "Quadrupole couplings: oxygen vacancies in amorphous In–Ga–Zn oxides with In:Zn = 1:1", "what_changes": "Ga's share of the cations, and the rate of cooling where the members' names differ in it", "about": "These values are gathered from the members' own records, and the series may have further members that aren't given here. A pair of members is compared in the methods that have both. The methods disagree on it if two put it in opposite orders, each by more than any stated margin, and it's otherwise too close to tell if one is within that margin. Signs are counted likewise. A percentage is null where the mean size is within the margin. Agreement between methods doesn't show that they're right.", "quantities": [{"quantity": "the mean over a film of the size of ¹¹⁵In's C_Q at a metal with a share of the trapped electrons at charge 0, in MHz", "methods_and_checks": ["Plane-wave PAW DFT in VASP 6.6.1, with the potentials In_d, Ga_d_GW, Zn, O and H, at 450 eV, in a periodic amorphous cell of about 72 metal atoms, made self-consistent at the one k-point (¼, ¼, ¼). Each run begins with a rough one in PBEsol, which in a charged cell gives a BRMIX warning, as it starts from neutral atoms. Every run is a single point at a structure that r²SCAN relaxed in our DFT code, in a cell that a learned potential had quenched. A defect's structure is a minimum from a search about one site. It needn't be the lowest there, nor its charge the stable one. The cell has one defect for about 100 O, and a uniform background cancels any charge. Its O are matched to the perfect film's by the least movement, which also names any vacant site, and a distance from the defect is from the nearest of that site and its H. r²SCAN and LAK are meta-GGAs, and HSE06 is a screened hybrid. A quadrupole coupling, as NMR sees it, is C_Q = eQV_zz/h, where V_zz is the largest principal value in size of the electric field gradient at the nucleus, with the atoms at rest and no spin. η is that tensor's asymmetry, from 0 to 1, and near 1 the sign of C_Q means little. Q is 2.85783 for ²H, −25.58 for ¹⁷O, 772 for ¹¹⁵In, 107 for ⁷¹Ga and 122 for ⁶⁷Zn, in mb (Pyykkö, Mol. Phys. 116, 1328, 2018), the last good to 8%. The cores are frozen, so their polarisation is left out. The atoms described are any H, any hydroxyl's O, the nearest metal to any H on metal and, where electrons are trapped, the nearby metal or pair of metals whose spheres gain most s electrons in r²SCAN. Beside an H, those must also match the metals that hold the electrons in our DFT code. If that leaves no O or no metal, the most changed one is added, which is that within 4 Å whose 1s level the defect moves most, up or down. In, Ga and Zn count as bonded to O within 2.65, 2.35 and 2.5 Å, and to H within 2.45, 2.2 and 2.25, and H to O within 1.3. Against PySCF's r²SCAN with all electrons in 11 small molecules, the gradients at In, Ga and Zn were on average 10 to 12% too small with the usual potentials, and 2 to 4% with semicore ones, which free the next s and p shells. With either they were about 4% too small at O, and 3% too large at H. In four cells of amorphous InGaZnO₄, semicore potentials raised In's by 10%, Ga's by 9% and Zn's by 4%. No value here is corrected for that. In five defects' cells with the usual potentials, a cutoff of 600 eV or four k-points moved an element's in r²SCAN by under 1% on average. No larger cell was tried, and no second code has repeated a film. Against seven measured couplings of Zn, Ga and O in crystalline oxides and hydroxides, r²SCAN's median miss was 20%, which misses our bar of 15%, LAK's 20% and HSE06's 18%. r²SCAN's were 20 to 26% too small at three Ga, 43% at the one Zn, and up to 17% too large at three O. With semicore potentials, which we tried afterwards, its median miss was 18%. We found none at In or H, or in a film. Sites with no such form, which can be most of them, give no value. Two sites that lead to one form count once, and a quantity is over those that have it in all its methods. The methods share their atoms, so they can agree on a difference that is only the sample's scatter."], "members": [{"member": "In:Ga:Zn = 1:0:1, cooled at 10 K/ps", "note": "Over 26 values, with a standard error of about 17. In 5, the form is shallow in r²SCAN, and may ionise in a larger cell. In 1, the form leaves a lasting rearrangement of the film. In 1, the form relaxes to another structure in HSE06.", "r²SCAN": 227.0, "LAK": 237.0, "HSE06": 243.0}, {"member": "In:Ga:Zn = 2:1:2, cooled at 10 K/ps", "note": "Over 20 values, with a standard error of about 21. In 5, the form is shallow in r²SCAN, and may ionise in a larger cell.", "r²SCAN": 202.0, "LAK": 206.0, "HSE06": 216.0}, {"member": "In:Ga:Zn = 1:1:1, cooled at 10 K/ps", "note": "Over 50 values, with a standard error of about 14. In 3, the form is shallow in r²SCAN, and may ionise in a larger cell. In 3, the form leaves a lasting rearrangement of the film.", "r²SCAN": 247.0, "LAK": 254.0, "HSE06": 264.0}, {"member": "In:Ga:Zn = 1:2:1, cooled at 10 K/ps", "note": "Over 17 values, with a standard error of about 21. In 5, the form leaves a lasting rearrangement of the film.", "r²SCAN": 285.0, "LAK": 292.0, "HSE06": 304.0}, {"member": "In:Ga:Zn = 1:4:1, cooled at 10 K/ps", "note": "Over 10 values, with a standard error of about 41. In 3, the form leaves a lasting rearrangement of the film. In 1, the form is shallow in r²SCAN, and may ionise in a larger cell.", "r²SCAN": 263.0, "LAK": 268.0, "HSE06": 279.0}], "agreement": {"margin": 58.0, "all methods": {"on_each_member's_sign": {"agree": 5, "disagree": 0}, "on_each_pair's_order": {"agree": 2, "disagree": 0, "too_close_to_tell": 8}}, "LAK against r²SCAN": {"on_each_member's_sign": {"agree": 5, "disagree": 0}, "on_each_pair's_order": {"agree": 2, "disagree": 0, "too_close_to_tell": 8}, "mean_difference": 6.6, "mean_absolute_difference_as_percent_of_the_mean_size": 2.7, "mean_absolute_difference_in_changes_between_members_as_percent_of_their_mean_size": null}, "HSE06 against r²SCAN": {"on_each_member's_sign": {"agree": 5, "disagree": 0}, "on_each_pair's_order": {"agree": 2, "disagree": 0, "too_close_to_tell": 8}, "mean_difference": 16.4, "mean_absolute_difference_as_percent_of_the_mean_size": 6.7, "mean_absolute_difference_in_changes_between_members_as_percent_of_their_mean_size": null}}}, {"quantity": "the mean over a film of the size of ¹¹⁵In's C_Q at the most changed metal within 4 Å at charge +2, in MHz", "methods_and_checks": ["Plane-wave PAW DFT in VASP 6.6.1, with the potentials In_d, Ga_d_GW, Zn, O and H, at 450 eV, in a periodic amorphous cell of about 72 metal atoms, made self-consistent at the one k-point (¼, ¼, ¼). Each run begins with a rough one in PBEsol, which in a charged cell gives a BRMIX warning, as it starts from neutral atoms. Every run is a single point at a structure that r²SCAN relaxed in our DFT code, in a cell that a learned potential had quenched. A defect's structure is a minimum from a search about one site. It needn't be the lowest there, nor its charge the stable one. The cell has one defect for about 100 O, and a uniform background cancels any charge. Its O are matched to the perfect film's by the least movement, which also names any vacant site, and a distance from the defect is from the nearest of that site and its H. r²SCAN and LAK are meta-GGAs, and HSE06 is a screened hybrid. A quadrupole coupling, as NMR sees it, is C_Q = eQV_zz/h, where V_zz is the largest principal value in size of the electric field gradient at the nucleus, with the atoms at rest and no spin. η is that tensor's asymmetry, from 0 to 1, and near 1 the sign of C_Q means little. Q is 2.85783 for ²H, −25.58 for ¹⁷O, 772 for ¹¹⁵In, 107 for ⁷¹Ga and 122 for ⁶⁷Zn, in mb (Pyykkö, Mol. Phys. 116, 1328, 2018), the last good to 8%. The cores are frozen, so their polarisation is left out. The atoms described are any H, any hydroxyl's O, the nearest metal to any H on metal and, where electrons are trapped, the nearby metal or pair of metals whose spheres gain most s electrons in r²SCAN. Beside an H, those must also match the metals that hold the electrons in our DFT code. If that leaves no O or no metal, the most changed one is added, which is that within 4 Å whose 1s level the defect moves most, up or down. In, Ga and Zn count as bonded to O within 2.65, 2.35 and 2.5 Å, and to H within 2.45, 2.2 and 2.25, and H to O within 1.3. Against PySCF's r²SCAN with all electrons in 11 small molecules, the gradients at In, Ga and Zn were on average 10 to 12% too small with the usual potentials, and 2 to 4% with semicore ones, which free the next s and p shells. With either they were about 4% too small at O, and 3% too large at H. In four cells of amorphous InGaZnO₄, semicore potentials raised In's by 10%, Ga's by 9% and Zn's by 4%. No value here is corrected for that. In five defects' cells with the usual potentials, a cutoff of 600 eV or four k-points moved an element's in r²SCAN by under 1% on average. No larger cell was tried, and no second code has repeated a film. Against seven measured couplings of Zn, Ga and O in crystalline oxides and hydroxides, r²SCAN's median miss was 20%, which misses our bar of 15%, LAK's 20% and HSE06's 18%. r²SCAN's were 20 to 26% too small at three Ga, 43% at the one Zn, and up to 17% too large at three O. With semicore potentials, which we tried afterwards, its median miss was 18%. We found none at In or H, or in a film. Sites with no such form, which can be most of them, give no value. Two sites that lead to one form count once, and a quantity is over those that have it in all its methods. The methods share their atoms, so they can agree on a difference that is only the sample's scatter."], "members": [{"member": "In:Ga:Zn = 1:0:1, cooled at 10 K/ps", "note": "Over 15 values, with a standard error of about 19. In 5, the form leaves a lasting rearrangement of the film. In 5, the form lies over another that a wider search found at its site. In 3, the form relaxes to another structure in HSE06.", "r²SCAN": 271.0, "LAK": 268.0, "HSE06": 288.0}, {"member": "In:Ga:Zn = 2:1:2, cooled at 10 K/ps", "note": "Over 15 values, with a standard error of about 31. In 6, the form leaves a lasting rearrangement of the film. In 3, the form lies over another that a wider search found at its site.", "r²SCAN": 318.0, "LAK": 313.0, "HSE06": 338.0}, {"member": "In:Ga:Zn = 1:1:1, cooled at 10 K/ps", "note": "Over 24 values, with a standard error of about 17. In 5, the form leaves a lasting rearrangement of the film. In 3, the form lies over another that a wider search found at its site.", "r²SCAN": 254.0, "LAK": 250.0, "HSE06": 270.0}, {"member": "In:Ga:Zn = 1:2:1, cooled at 10 K/ps", "note": "Over 6 values, with a standard error of about 27. In 3, the form leaves a lasting rearrangement of the film. In 1, the form lies over another that a wider search found at its site. In 1, the form relaxes to another structure in HSE06.", "r²SCAN": 231.0, "LAK": 227.0, "HSE06": 244.0}, {"member": "In:Ga:Zn = 1:4:1, cooled at 10 K/ps", "note": "Over 5 values, with a standard error of about 31. In 1, the form leaves a lasting rearrangement of the film.", "r²SCAN": 284.0, "LAK": 280.0, "HSE06": 301.0}], "agreement": {"margin": 44.0, "all methods": {"on_each_member's_sign": {"agree": 5, "disagree": 0}, "on_each_pair's_order": {"agree": 4, "disagree": 0, "too_close_to_tell": 6}}, "LAK against r²SCAN": {"on_each_member's_sign": {"agree": 5, "disagree": 0}, "on_each_pair's_order": {"agree": 4, "disagree": 0, "too_close_to_tell": 6}, "mean_difference": -4.0, "mean_absolute_difference_as_percent_of_the_mean_size": 1.5, "mean_absolute_difference_in_changes_between_members_as_percent_of_their_mean_size": null}, "HSE06 against r²SCAN": {"on_each_member's_sign": {"agree": 5, "disagree": 0}, "on_each_pair's_order": {"agree": 4, "disagree": 0, "too_close_to_tell": 6}, "mean_difference": 16.6, "mean_absolute_difference_as_percent_of_the_mean_size": 6.1, "mean_absolute_difference_in_changes_between_members_as_percent_of_their_mean_size": null}}}, {"quantity": "the mean over a film of the size of ¹⁷O's C_Q at the most changed O within 4 Å at charge +2, in MHz", "methods_and_checks": ["Plane-wave PAW DFT in VASP 6.6.1, with the potentials In_d, Ga_d_GW, Zn, O and H, at 450 eV, in a periodic amorphous cell of about 72 metal atoms, made self-consistent at the one k-point (¼, ¼, ¼). Each run begins with a rough one in PBEsol, which in a charged cell gives a BRMIX warning, as it starts from neutral atoms. Every run is a single point at a structure that r²SCAN relaxed in our DFT code, in a cell that a learned potential had quenched. A defect's structure is a minimum from a search about one site. It needn't be the lowest there, nor its charge the stable one. The cell has one defect for about 100 O, and a uniform background cancels any charge. Its O are matched to the perfect film's by the least movement, which also names any vacant site, and a distance from the defect is from the nearest of that site and its H. r²SCAN and LAK are meta-GGAs, and HSE06 is a screened hybrid. A quadrupole coupling, as NMR sees it, is C_Q = eQV_zz/h, where V_zz is the largest principal value in size of the electric field gradient at the nucleus, with the atoms at rest and no spin. η is that tensor's asymmetry, from 0 to 1, and near 1 the sign of C_Q means little. Q is 2.85783 for ²H, −25.58 for ¹⁷O, 772 for ¹¹⁵In, 107 for ⁷¹Ga and 122 for ⁶⁷Zn, in mb (Pyykkö, Mol. Phys. 116, 1328, 2018), the last good to 8%. The cores are frozen, so their polarisation is left out. The atoms described are any H, any hydroxyl's O, the nearest metal to any H on metal and, where electrons are trapped, the nearby metal or pair of metals whose spheres gain most s electrons in r²SCAN. Beside an H, those must also match the metals that hold the electrons in our DFT code. If that leaves no O or no metal, the most changed one is added, which is that within 4 Å whose 1s level the defect moves most, up or down. In, Ga and Zn count as bonded to O within 2.65, 2.35 and 2.5 Å, and to H within 2.45, 2.2 and 2.25, and H to O within 1.3. Against PySCF's r²SCAN with all electrons in 11 small molecules, the gradients at In, Ga and Zn were on average 10 to 12% too small with the usual potentials, and 2 to 4% with semicore ones, which free the next s and p shells. With either they were about 4% too small at O, and 3% too large at H. In four cells of amorphous InGaZnO₄, semicore potentials raised In's by 10%, Ga's by 9% and Zn's by 4%. No value here is corrected for that. In five defects' cells with the usual potentials, a cutoff of 600 eV or four k-points moved an element's in r²SCAN by under 1% on average. No larger cell was tried, and no second code has repeated a film. Against seven measured couplings of Zn, Ga and O in crystalline oxides and hydroxides, r²SCAN's median miss was 20%, which misses our bar of 15%, LAK's 20% and HSE06's 18%. r²SCAN's were 20 to 26% too small at three Ga, 43% at the one Zn, and up to 17% too large at three O. With semicore potentials, which we tried afterwards, its median miss was 18%. We found none at In or H, or in a film. Sites with no such form, which can be most of them, give no value. Two sites that lead to one form count once, and a quantity is over those that have it in all its methods. The methods share their atoms, so they can agree on a difference that is only the sample's scatter."], "members": [{"member": "In:Ga:Zn = 1:0:1, cooled at 10 K/ps", "note": "Over 32 values, with a standard error of about 0.23. In 11, the form leaves a lasting rearrangement of the film. In 6, the form lies over another that a wider search found at its site. In 3, the form relaxes to another structure in HSE06.", "r²SCAN": 3.15, "LAK": 2.97, "HSE06": 3.32}, {"member": "In:Ga:Zn = 2:1:2, cooled at 10 K/ps", "note": "Over 31 values, with a standard error of about 0.25. In 12, the form leaves a lasting rearrangement of the film. In 7, the form lies over another that a wider search found at its site."}, {"member": "In:Ga:Zn = 1:1:1, cooled at 10 K/ps", "note": "Over 71 values, with a standard error of about 0.17. In 12, the form lies over another that a wider search found at its site. In 19, the form leaves a lasting rearrangement of the film.", "r²SCAN": 3.71, "LAK": 3.49, "HSE06": 3.86}, {"member": "In:Ga:Zn = 1:2:1, cooled at 10 K/ps", "note": "Over 34 values, with a standard error of about 0.25. In 12, the form leaves a lasting rearrangement of the film. In 4, the form lies over another that a wider search found at its site. In 2, the form relaxes to another structure in HSE06.", "r²SCAN": 4.23, "LAK": 4.0, "HSE06": 4.37}, {"member": "In:Ga:Zn = 1:4:1, cooled at 10 K/ps", "note": "Over 34 values, with a standard error of about 0.22. In 18, the form leaves a lasting rearrangement of the film. In 3, the form lies over another that a wider search found at its site.", "r²SCAN": 4.8, "LAK": 4.52, "HSE06": 4.96}]}, {"quantity": "the mean over a film of the size of ¹⁷O's C_Q at the most changed O within 4 Å at charge 0, in MHz", "methods_and_checks": ["Plane-wave PAW DFT in VASP 6.6.1, with the potentials In_d, Ga_d_GW, Zn, O and H, at 450 eV, in a periodic amorphous cell of about 72 metal atoms, made self-consistent at the one k-point (¼, ¼, ¼). Each run begins with a rough one in PBEsol, which in a charged cell gives a BRMIX warning, as it starts from neutral atoms. Every run is a single point at a structure that r²SCAN relaxed in our DFT code, in a cell that a learned potential had quenched. A defect's structure is a minimum from a search about one site. It needn't be the lowest there, nor its charge the stable one. The cell has one defect for about 100 O, and a uniform background cancels any charge. Its O are matched to the perfect film's by the least movement, which also names any vacant site, and a distance from the defect is from the nearest of that site and its H. r²SCAN and LAK are meta-GGAs, and HSE06 is a screened hybrid. A quadrupole coupling, as NMR sees it, is C_Q = eQV_zz/h, where V_zz is the largest principal value in size of the electric field gradient at the nucleus, with the atoms at rest and no spin. η is that tensor's asymmetry, from 0 to 1, and near 1 the sign of C_Q means little. Q is 2.85783 for ²H, −25.58 for ¹⁷O, 772 for ¹¹⁵In, 107 for ⁷¹Ga and 122 for ⁶⁷Zn, in mb (Pyykkö, Mol. Phys. 116, 1328, 2018), the last good to 8%. The cores are frozen, so their polarisation is left out. The atoms described are any H, any hydroxyl's O, the nearest metal to any H on metal and, where electrons are trapped, the nearby metal or pair of metals whose spheres gain most s electrons in r²SCAN. Beside an H, those must also match the metals that hold the electrons in our DFT code. If that leaves no O or no metal, the most changed one is added, which is that within 4 Å whose 1s level the defect moves most, up or down. In, Ga and Zn count as bonded to O within 2.65, 2.35 and 2.5 Å, and to H within 2.45, 2.2 and 2.25, and H to O within 1.3. Against PySCF's r²SCAN with all electrons in 11 small molecules, the gradients at In, Ga and Zn were on average 10 to 12% too small with the usual potentials, and 2 to 4% with semicore ones, which free the next s and p shells. With either they were about 4% too small at O, and 3% too large at H. In four cells of amorphous InGaZnO₄, semicore potentials raised In's by 10%, Ga's by 9% and Zn's by 4%. No value here is corrected for that. In five defects' cells with the usual potentials, a cutoff of 600 eV or four k-points moved an element's in r²SCAN by under 1% on average. No larger cell was tried, and no second code has repeated a film. Against seven measured couplings of Zn, Ga and O in crystalline oxides and hydroxides, r²SCAN's median miss was 20%, which misses our bar of 15%, LAK's 20% and HSE06's 18%. r²SCAN's were 20 to 26% too small at three Ga, 43% at the one Zn, and up to 17% too large at three O. With semicore potentials, which we tried afterwards, its median miss was 18%. We found none at In or H, or in a film. Sites with no such form, which can be most of them, give no value. Two sites that lead to one form count once, and a quantity is over those that have it in all its methods. The methods share their atoms, so they can agree on a difference that is only the sample's scatter."], "members": [{"member": "In:Ga:Zn = 1:0:1, cooled at 10 K/ps", "note": "Over 25 values, with a standard error of about 0.17. In 6, the form is shallow in r²SCAN, and may ionise in a larger cell. In 2, the form leaves a lasting rearrangement of the film. In 1, the form relaxes to another structure in HSE06.", "r²SCAN": 2.51, "LAK": 2.35, "HSE06": 2.63}, {"member": "In:Ga:Zn = 2:1:2, cooled at 10 K/ps", "note": "Over 27 values, with a standard error of about 0.25. In 5, the form is shallow in r²SCAN, and may ionise in a larger cell. In 1, the form leaves a lasting rearrangement of the film.", "r²SCAN": 3.54, "LAK": 3.32, "HSE06": 3.7}, {"member": "In:Ga:Zn = 1:1:1, cooled at 10 K/ps", "note": "Over 64 values, with a standard error of about 0.16. In 6, the form is shallow in r²SCAN, and may ionise in a larger cell. In 7, the form leaves a lasting rearrangement of the film.", "r²SCAN": 3.59, "LAK": 3.37, "HSE06": 3.73}, {"member": "In:Ga:Zn = 1:2:1, cooled at 10 K/ps", "note": "Over 32 values, with a standard error of about 0.24. In 7, the form leaves a lasting rearrangement of the film.", "r²SCAN": 4.92, "LAK": 4.61, "HSE06": 5.09}, {"member": "In:Ga:Zn = 1:4:1, cooled at 10 K/ps", "note": "Over 32 values, with a standard error of about 0.25. In 6, the form leaves a lasting rearrangement of the film. In 1, the form is shallow in r²SCAN, and may ionise in a larger cell.", "r²SCAN": 4.46, "LAK": 4.22, "HSE06": 4.62}], "agreement": {"margin": 0.36, "all methods": {"on_each_member's_sign": {"agree": 5, "disagree": 0}, "on_each_pair's_order": {"agree": 9, "disagree": 0, "too_close_to_tell": 1}}, "LAK against r²SCAN": {"on_each_member's_sign": {"agree": 5, "disagree": 0}, "on_each_pair's_order": {"agree": 9, "disagree": 0, "too_close_to_tell": 1}, "mean_difference": -0.23, "mean_absolute_difference_as_percent_of_the_mean_size": 6.0, "mean_absolute_difference_in_changes_between_members_as_percent_of_their_mean_size": 5.6}, "HSE06 against r²SCAN": {"on_each_member's_sign": {"agree": 5, "disagree": 0}, "on_each_pair's_order": {"agree": 9, "disagree": 0, "too_close_to_tell": 1}, "mean_difference": 0.15, "mean_absolute_difference_as_percent_of_the_mean_size": 3.9, "mean_absolute_difference_in_changes_between_members_as_percent_of_their_mean_size": 2.1}}}, {"quantity": "the mean over a film of the size of ⁶⁷Zn's C_Q at a metal with a share of the trapped electrons at charge 0, in MHz", "methods_and_checks": ["Plane-wave PAW DFT in VASP 6.6.1, with the potentials In_d, Ga_d_GW, Zn, O and H, at 450 eV, in a periodic amorphous cell of about 72 metal atoms, made self-consistent at the one k-point (¼, ¼, ¼). Each run begins with a rough one in PBEsol, which in a charged cell gives a BRMIX warning, as it starts from neutral atoms. Every run is a single point at a structure that r²SCAN relaxed in our DFT code, in a cell that a learned potential had quenched. A defect's structure is a minimum from a search about one site. It needn't be the lowest there, nor its charge the stable one. The cell has one defect for about 100 O, and a uniform background cancels any charge. Its O are matched to the perfect film's by the least movement, which also names any vacant site, and a distance from the defect is from the nearest of that site and its H. r²SCAN and LAK are meta-GGAs, and HSE06 is a screened hybrid. A quadrupole coupling, as NMR sees it, is C_Q = eQV_zz/h, where V_zz is the largest principal value in size of the electric field gradient at the nucleus, with the atoms at rest and no spin. η is that tensor's asymmetry, from 0 to 1, and near 1 the sign of C_Q means little. Q is 2.85783 for ²H, −25.58 for ¹⁷O, 772 for ¹¹⁵In, 107 for ⁷¹Ga and 122 for ⁶⁷Zn, in mb (Pyykkö, Mol. Phys. 116, 1328, 2018), the last good to 8%. The cores are frozen, so their polarisation is left out. The atoms described are any H, any hydroxyl's O, the nearest metal to any H on metal and, where electrons are trapped, the nearby metal or pair of metals whose spheres gain most s electrons in r²SCAN. Beside an H, those must also match the metals that hold the electrons in our DFT code. If that leaves no O or no metal, the most changed one is added, which is that within 4 Å whose 1s level the defect moves most, up or down. In, Ga and Zn count as bonded to O within 2.65, 2.35 and 2.5 Å, and to H within 2.45, 2.2 and 2.25, and H to O within 1.3. Against PySCF's r²SCAN with all electrons in 11 small molecules, the gradients at In, Ga and Zn were on average 10 to 12% too small with the usual potentials, and 2 to 4% with semicore ones, which free the next s and p shells. With either they were about 4% too small at O, and 3% too large at H. In four cells of amorphous InGaZnO₄, semicore potentials raised In's by 10%, Ga's by 9% and Zn's by 4%. No value here is corrected for that. In five defects' cells with the usual potentials, a cutoff of 600 eV or four k-points moved an element's in r²SCAN by under 1% on average. No larger cell was tried, and no second code has repeated a film. Against seven measured couplings of Zn, Ga and O in crystalline oxides and hydroxides, r²SCAN's median miss was 20%, which misses our bar of 15%, LAK's 20% and HSE06's 18%. r²SCAN's were 20 to 26% too small at three Ga, 43% at the one Zn, and up to 17% too large at three O. With semicore potentials, which we tried afterwards, its median miss was 18%. We found none at In or H, or in a film. Sites with no such form, which can be most of them, give no value. Two sites that lead to one form count once, and a quantity is over those that have it in all its methods. The methods share their atoms, so they can agree on a difference that is only the sample's scatter."], "members": [{"member": "In:Ga:Zn = 1:0:1, cooled at 10 K/ps", "note": "Over 8 values, with a standard error of about 4.1. In 2, the form is shallow in r²SCAN, and may ionise in a larger cell. In 2, the form leaves a lasting rearrangement of the film.", "r²SCAN": 20.4, "LAK": 21.0, "HSE06": 21.1}, {"member": "In:Ga:Zn = 2:1:2, cooled at 10 K/ps", "note": "Over 11 values, with a standard error of about 3.0. In 1, the form is shallow in r²SCAN, and may ionise in a larger cell. In 1, the form leaves a lasting rearrangement of the film.", "r²SCAN": 23.6, "LAK": 24.4, "HSE06": 24.4}, {"member": "In:Ga:Zn = 1:1:1, cooled at 10 K/ps", "note": "Over 22 values, with a standard error of about 1.9. In 2, the form is shallow in r²SCAN, and may ionise in a larger cell. In 6, the form leaves a lasting rearrangement of the film.", "r²SCAN": 20.1, "LAK": 20.7, "HSE06": 20.9}, {"member": "In:Ga:Zn = 1:2:1, cooled at 10 K/ps", "note": "Over 5 values, with a standard error of about 3.3. In 1, the form leaves a lasting rearrangement of the film.", "r²SCAN": 17.2, "LAK": 17.5, "HSE06": 17.9}, {"member": "In:Ga:Zn = 1:4:1, cooled at 10 K/ps", "note": "Over 4 values, with a standard error of about 7.2. In 1, the form leaves a lasting rearrangement of the film.", "r²SCAN": 26.3, "LAK": 26.9, "HSE06": 27.2}], "agreement": {"margin": 10.3, "all methods": {"on_each_member's_sign": {"agree": 5, "disagree": 0}, "on_each_pair's_order": {"agree": 0, "disagree": 0}}, "LAK against r²SCAN": {"on_each_member's_sign": {"agree": 5, "disagree": 0}, "on_each_pair's_order": {"agree": 0, "disagree": 0}, "mean_difference": 0.58, "mean_absolute_difference_as_percent_of_the_mean_size": 2.7, "mean_absolute_difference_in_changes_between_members_as_percent_of_their_mean_size": null}, "HSE06 against r²SCAN": {"on_each_member's_sign": {"agree": 5, "disagree": 0}, "on_each_pair's_order": {"agree": 0, "disagree": 0}, "mean_difference": 0.78, "mean_absolute_difference_as_percent_of_the_mean_size": 3.6, "mean_absolute_difference_in_changes_between_members_as_percent_of_their_mean_size": null}}}, {"quantity": "the mean over a film of the size of ⁶⁷Zn's C_Q at the most changed metal within 4 Å at charge +2, in MHz", "methods_and_checks": ["Plane-wave PAW DFT in VASP 6.6.1, with the potentials In_d, Ga_d_GW, Zn, O and H, at 450 eV, in a periodic amorphous cell of about 72 metal atoms, made self-consistent at the one k-point (¼, ¼, ¼). Each run begins with a rough one in PBEsol, which in a charged cell gives a BRMIX warning, as it starts from neutral atoms. Every run is a single point at a structure that r²SCAN relaxed in our DFT code, in a cell that a learned potential had quenched. A defect's structure is a minimum from a search about one site. It needn't be the lowest there, nor its charge the stable one. The cell has one defect for about 100 O, and a uniform background cancels any charge. Its O are matched to the perfect film's by the least movement, which also names any vacant site, and a distance from the defect is from the nearest of that site and its H. r²SCAN and LAK are meta-GGAs, and HSE06 is a screened hybrid. A quadrupole coupling, as NMR sees it, is C_Q = eQV_zz/h, where V_zz is the largest principal value in size of the electric field gradient at the nucleus, with the atoms at rest and no spin. η is that tensor's asymmetry, from 0 to 1, and near 1 the sign of C_Q means little. Q is 2.85783 for ²H, −25.58 for ¹⁷O, 772 for ¹¹⁵In, 107 for ⁷¹Ga and 122 for ⁶⁷Zn, in mb (Pyykkö, Mol. Phys. 116, 1328, 2018), the last good to 8%. The cores are frozen, so their polarisation is left out. The atoms described are any H, any hydroxyl's O, the nearest metal to any H on metal and, where electrons are trapped, the nearby metal or pair of metals whose spheres gain most s electrons in r²SCAN. Beside an H, those must also match the metals that hold the electrons in our DFT code. If that leaves no O or no metal, the most changed one is added, which is that within 4 Å whose 1s level the defect moves most, up or down. In, Ga and Zn count as bonded to O within 2.65, 2.35 and 2.5 Å, and to H within 2.45, 2.2 and 2.25, and H to O within 1.3. Against PySCF's r²SCAN with all electrons in 11 small molecules, the gradients at In, Ga and Zn were on average 10 to 12% too small with the usual potentials, and 2 to 4% with semicore ones, which free the next s and p shells. With either they were about 4% too small at O, and 3% too large at H. In four cells of amorphous InGaZnO₄, semicore potentials raised In's by 10%, Ga's by 9% and Zn's by 4%. No value here is corrected for that. In five defects' cells with the usual potentials, a cutoff of 600 eV or four k-points moved an element's in r²SCAN by under 1% on average. No larger cell was tried, and no second code has repeated a film. Against seven measured couplings of Zn, Ga and O in crystalline oxides and hydroxides, r²SCAN's median miss was 20%, which misses our bar of 15%, LAK's 20% and HSE06's 18%. r²SCAN's were 20 to 26% too small at three Ga, 43% at the one Zn, and up to 17% too large at three O. With semicore potentials, which we tried afterwards, its median miss was 18%. We found none at In or H, or in a film. Sites with no such form, which can be most of them, give no value. Two sites that lead to one form count once, and a quantity is over those that have it in all its methods. The methods share their atoms, so they can agree on a difference that is only the sample's scatter."], "members": [{"member": "In:Ga:Zn = 1:0:1, cooled at 10 K/ps", "note": "Over 17 values, with a standard error of about 3.8. In 6, the form leaves a lasting rearrangement of the film. In 1, the form lies over another that a wider search found at its site.", "r²SCAN": 39.3, "LAK": 40.0, "HSE06": 40.0}, {"member": "In:Ga:Zn = 2:1:2, cooled at 10 K/ps", "note": "Over 12 values, with a standard error of about 3.9. In 5, the form leaves a lasting rearrangement of the film. In 1, the form lies over another that a wider search found at its site.", "r²SCAN": 29.2, "LAK": 29.6, "HSE06": 29.9}, {"member": "In:Ga:Zn = 1:1:1, cooled at 10 K/ps", "note": "Over 36 values, with a standard error of about 2.4. In 8, the form lies over another that a wider search found at its site. In 9, the form leaves a lasting rearrangement of the film.", "r²SCAN": 35.9, "LAK": 36.5, "HSE06": 36.5}, {"member": "In:Ga:Zn = 1:2:1, cooled at 10 K/ps", "note": "Over 12 values, with a standard error of about 3.6. In 3, the form leaves a lasting rearrangement of the film. In 1, the form lies over another that a wider search found at its site.", "r²SCAN": 43.2, "LAK": 43.8, "HSE06": 43.9}, {"member": "In:Ga:Zn = 1:4:1, cooled at 10 K/ps", "note": "Over 8 values, with a standard error of about 5.1. In 6, the form leaves a lasting rearrangement of the film. In 2, the form lies over another that a wider search found at its site.", "r²SCAN": 34.4, "LAK": 35.0, "HSE06": 34.8}], "agreement": {"margin": 7.2, "all methods": {"on_each_member's_sign": {"agree": 5, "disagree": 0}, "on_each_pair's_order": {"agree": 4, "disagree": 0, "too_close_to_tell": 6}}, "LAK against r²SCAN": {"on_each_member's_sign": {"agree": 5, "disagree": 0}, "on_each_pair's_order": {"agree": 4, "disagree": 0, "too_close_to_tell": 6}, "mean_difference": 0.58, "mean_absolute_difference_as_percent_of_the_mean_size": 1.6, "mean_absolute_difference_in_changes_between_members_as_percent_of_their_mean_size": null}, "HSE06 against r²SCAN": {"on_each_member's_sign": {"agree": 5, "disagree": 0}, "on_each_pair's_order": {"agree": 4, "disagree": 0, "too_close_to_tell": 6}, "mean_difference": 0.62, "mean_absolute_difference_as_percent_of_the_mean_size": 1.7, "mean_absolute_difference_in_changes_between_members_as_percent_of_their_mean_size": null}}}, {"quantity": "the mean over a film of the size of ⁷¹Ga's C_Q at a metal with a share of the trapped electrons at charge 0, in MHz", "methods_and_checks": ["Plane-wave PAW DFT in VASP 6.6.1, with the potentials In_d, Ga_d_GW, Zn, O and H, at 450 eV, in a periodic amorphous cell of about 72 metal atoms, made self-consistent at the one k-point (¼, ¼, ¼). Each run begins with a rough one in PBEsol, which in a charged cell gives a BRMIX warning, as it starts from neutral atoms. Every run is a single point at a structure that r²SCAN relaxed in our DFT code, in a cell that a learned potential had quenched. A defect's structure is a minimum from a search about one site. It needn't be the lowest there, nor its charge the stable one. The cell has one defect for about 100 O, and a uniform background cancels any charge. Its O are matched to the perfect film's by the least movement, which also names any vacant site, and a distance from the defect is from the nearest of that site and its H. r²SCAN and LAK are meta-GGAs, and HSE06 is a screened hybrid. A quadrupole coupling, as NMR sees it, is C_Q = eQV_zz/h, where V_zz is the largest principal value in size of the electric field gradient at the nucleus, with the atoms at rest and no spin. η is that tensor's asymmetry, from 0 to 1, and near 1 the sign of C_Q means little. Q is 2.85783 for ²H, −25.58 for ¹⁷O, 772 for ¹¹⁵In, 107 for ⁷¹Ga and 122 for ⁶⁷Zn, in mb (Pyykkö, Mol. Phys. 116, 1328, 2018), the last good to 8%. The cores are frozen, so their polarisation is left out. The atoms described are any H, any hydroxyl's O, the nearest metal to any H on metal and, where electrons are trapped, the nearby metal or pair of metals whose spheres gain most s electrons in r²SCAN. Beside an H, those must also match the metals that hold the electrons in our DFT code. If that leaves no O or no metal, the most changed one is added, which is that within 4 Å whose 1s level the defect moves most, up or down. In, Ga and Zn count as bonded to O within 2.65, 2.35 and 2.5 Å, and to H within 2.45, 2.2 and 2.25, and H to O within 1.3. Against PySCF's r²SCAN with all electrons in 11 small molecules, the gradients at In, Ga and Zn were on average 10 to 12% too small with the usual potentials, and 2 to 4% with semicore ones, which free the next s and p shells. With either they were about 4% too small at O, and 3% too large at H. In four cells of amorphous InGaZnO₄, semicore potentials raised In's by 10%, Ga's by 9% and Zn's by 4%. No value here is corrected for that. In five defects' cells with the usual potentials, a cutoff of 600 eV or four k-points moved an element's in r²SCAN by under 1% on average. No larger cell was tried, and no second code has repeated a film. Against seven measured couplings of Zn, Ga and O in crystalline oxides and hydroxides, r²SCAN's median miss was 20%, which misses our bar of 15%, LAK's 20% and HSE06's 18%. r²SCAN's were 20 to 26% too small at three Ga, 43% at the one Zn, and up to 17% too large at three O. With semicore potentials, which we tried afterwards, its median miss was 18%. We found none at In or H, or in a film. Sites with no such form, which can be most of them, give no value. Two sites that lead to one form count once, and a quantity is over those that have it in all its methods. The methods share their atoms, so they can agree on a difference that is only the sample's scatter."], "members": [{"member": "In:Ga:Zn = 2:1:2, cooled at 10 K/ps", "note": "Over 15 values, with a standard error of about 1.2. In 1, the form is shallow in r²SCAN, and may ionise in a larger cell. In 1, the form leaves a lasting rearrangement of the film.", "r²SCAN": 17.6, "LAK": 18.7, "HSE06": 18.5}, {"member": "In:Ga:Zn = 1:1:1, cooled at 10 K/ps", "note": "Over 36 values, with a standard error of about 1.1. In 5, the form leaves a lasting rearrangement of the film. In 3, the form is shallow in r²SCAN, and may ionise in a larger cell.", "r²SCAN": 18.0, "LAK": 19.0, "HSE06": 18.9}, {"member": "In:Ga:Zn = 1:2:1, cooled at 10 K/ps", "note": "Over 38 values, with a standard error of about 1.0. In 7, the form leaves a lasting rearrangement of the film.", "r²SCAN": 19.2, "LAK": 20.0, "HSE06": 20.0}, {"member": "In:Ga:Zn = 1:4:1, cooled at 10 K/ps", "note": "Over 44 values, with a standard error of about 1.0. In 6, the form leaves a lasting rearrangement of the film.", "r²SCAN": 20.9, "LAK": 21.9, "HSE06": 21.8}], "agreement": {"margin": 1.7, "all methods": {"on_each_member's_sign": {"agree": 4, "disagree": 0}, "on_each_pair's_order": {"agree": 2, "disagree": 0, "too_close_to_tell": 4}}, "LAK against r²SCAN": {"on_each_member's_sign": {"agree": 4, "disagree": 0}, "on_each_pair's_order": {"agree": 2, "disagree": 0, "too_close_to_tell": 4}, "mean_difference": 0.975, "mean_absolute_difference_as_percent_of_the_mean_size": 5.2, "mean_absolute_difference_in_changes_between_members_as_percent_of_their_mean_size": 8.1}, "HSE06 against r²SCAN": {"on_each_member's_sign": {"agree": 4, "disagree": 0}, "on_each_pair's_order": {"agree": 2, "disagree": 0, "too_close_to_tell": 4}, "mean_difference": 0.875, "mean_absolute_difference_as_percent_of_the_mean_size": 4.6, "mean_absolute_difference_in_changes_between_members_as_percent_of_their_mean_size": 2.7}}}, {"quantity": "the mean over a film of the size of ⁷¹Ga's C_Q at the most changed metal within 4 Å at charge +2, in MHz", "methods_and_checks": ["Plane-wave PAW DFT in VASP 6.6.1, with the potentials In_d, Ga_d_GW, Zn, O and H, at 450 eV, in a periodic amorphous cell of about 72 metal atoms, made self-consistent at the one k-point (¼, ¼, ¼). Each run begins with a rough one in PBEsol, which in a charged cell gives a BRMIX warning, as it starts from neutral atoms. Every run is a single point at a structure that r²SCAN relaxed in our DFT code, in a cell that a learned potential had quenched. A defect's structure is a minimum from a search about one site. It needn't be the lowest there, nor its charge the stable one. The cell has one defect for about 100 O, and a uniform background cancels any charge. Its O are matched to the perfect film's by the least movement, which also names any vacant site, and a distance from the defect is from the nearest of that site and its H. r²SCAN and LAK are meta-GGAs, and HSE06 is a screened hybrid. A quadrupole coupling, as NMR sees it, is C_Q = eQV_zz/h, where V_zz is the largest principal value in size of the electric field gradient at the nucleus, with the atoms at rest and no spin. η is that tensor's asymmetry, from 0 to 1, and near 1 the sign of C_Q means little. Q is 2.85783 for ²H, −25.58 for ¹⁷O, 772 for ¹¹⁵In, 107 for ⁷¹Ga and 122 for ⁶⁷Zn, in mb (Pyykkö, Mol. Phys. 116, 1328, 2018), the last good to 8%. The cores are frozen, so their polarisation is left out. The atoms described are any H, any hydroxyl's O, the nearest metal to any H on metal and, where electrons are trapped, the nearby metal or pair of metals whose spheres gain most s electrons in r²SCAN. Beside an H, those must also match the metals that hold the electrons in our DFT code. If that leaves no O or no metal, the most changed one is added, which is that within 4 Å whose 1s level the defect moves most, up or down. In, Ga and Zn count as bonded to O within 2.65, 2.35 and 2.5 Å, and to H within 2.45, 2.2 and 2.25, and H to O within 1.3. Against PySCF's r²SCAN with all electrons in 11 small molecules, the gradients at In, Ga and Zn were on average 10 to 12% too small with the usual potentials, and 2 to 4% with semicore ones, which free the next s and p shells. With either they were about 4% too small at O, and 3% too large at H. In four cells of amorphous InGaZnO₄, semicore potentials raised In's by 10%, Ga's by 9% and Zn's by 4%. No value here is corrected for that. In five defects' cells with the usual potentials, a cutoff of 600 eV or four k-points moved an element's in r²SCAN by under 1% on average. No larger cell was tried, and no second code has repeated a film. Against seven measured couplings of Zn, Ga and O in crystalline oxides and hydroxides, r²SCAN's median miss was 20%, which misses our bar of 15%, LAK's 20% and HSE06's 18%. r²SCAN's were 20 to 26% too small at three Ga, 43% at the one Zn, and up to 17% too large at three O. With semicore potentials, which we tried afterwards, its median miss was 18%. We found none at In or H, or in a film. Sites with no such form, which can be most of them, give no value. Two sites that lead to one form count once, and a quantity is over those that have it in all its methods. The methods share their atoms, so they can agree on a difference that is only the sample's scatter."], "members": [{"member": "In:Ga:Zn = 2:1:2, cooled at 10 K/ps", "note": "Over 4 values, with a standard error of about 4.1. In 3, the form lies over another that a wider search found at its site. In 1, the form leaves a lasting rearrangement of the film.", "r²SCAN": 22.7, "LAK": 22.7, "HSE06": 23.6}, {"member": "In:Ga:Zn = 1:1:1, cooled at 10 K/ps", "note": "Over 11 values, with a standard error of about 6.5. In 5, the form leaves a lasting rearrangement of the film. In 1, the form lies over another that a wider search found at its site.", "r²SCAN": 31.6, "LAK": 31.6, "HSE06": 32.8}, {"member": "In:Ga:Zn = 1:2:1, cooled at 10 K/ps", "note": "Over 16 values, with a standard error of about 3.4. In 6, the form leaves a lasting rearrangement of the film. In 2, the form lies over another that a wider search found at its site. In 1, the form relaxes to another structure in HSE06.", "r²SCAN": 29.0, "LAK": 29.0, "HSE06": 30.1}, {"member": "In:Ga:Zn = 1:4:1, cooled at 10 K/ps", "note": "Over 21 values, with a standard error of about 3.1. In 11, the form leaves a lasting rearrangement of the film. In 1, the form lies over another that a wider search found at its site.", "r²SCAN": 24.7, "LAK": 24.8, "HSE06": 25.6}], "agreement": {"margin": 9.2, "all methods": {"on_each_member's_sign": {"agree": 4, "disagree": 0}, "on_each_pair's_order": {"agree": 0, "disagree": 0, "too_close_to_tell": 6}}, "LAK against r²SCAN": {"on_each_member's_sign": {"agree": 4, "disagree": 0}, "on_each_pair's_order": {"agree": 0, "disagree": 0, "too_close_to_tell": 6}, "mean_difference": 0.025, "mean_absolute_difference_as_percent_of_the_mean_size": 0.1, "mean_absolute_difference_in_changes_between_members_as_percent_of_their_mean_size": null}, "HSE06 against r²SCAN": {"on_each_member's_sign": {"agree": 4, "disagree": 0}, "on_each_pair's_order": {"agree": 0, "disagree": 0, "too_close_to_tell": 6}, "mean_difference": 1.03, "mean_absolute_difference_in_changes_between_members_as_percent_of_their_mean_size": null}}}]}